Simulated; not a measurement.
{"step": "[CH3][N]1[Si]2[N]([CH3])[C]12[CH3]* → cyclo[C(CH3)(NCH3)N(CH3)Si]*", "face": "Ni(111)", "about": "Part of a network of reactions for the thermal atomic layer deposition of Ni on itself. The slab was cut from the crystal at rev-vdW-DF2's lattice (a = 3.497 Å), and is 6.1 Å thick, with its lowest 50% of atoms held. It's a magnet in rev-vdW-DF2, with up to 0.7 μB on an atom, and the learned potentials that proposed its structures take no spin. In rev-vdW-DF2's tests of this slab with Cl, CO and an adatom, a finer k-mesh than the energies' moved an energy of adsorption by up to 0.01 eV (0.8%), a wider cell (where the site was the same) by 0.007 eV (0.4%), and more held layers by 0.01 eV (0.6%), where the percentages are of those energies' mean size. r²SCAN+rVV10 makes the clean slab a stronger magnet than rev-vdW-DF2 does (0.81 μB an atom against 0.65), and can stand apart on it: counted from CH₄ and H₂, it puts a C atom 0.48 eV higher, against at most 0.13 on the pure metals without spin.", "method": "Plane-wave PAW DFT in our DFT code. rev-vdW-DF2 made the structures and vibrations, from starts that learned potentials proposed, and r²SCAN+rVV10, optB88-vdW and RPBE are single points on those structures. optB88-vdW is close kin to rev-vdW-DF2, so their agreement shows little, and RPBE has no dispersion, so it binds large fragments too weakly. A star marks what is adsorbed. Each fragment is alone in its cell on a clean face, where a film that grows is crowded and rough. Energies are electronic, with no zero-point energy unless they say so. The slab is Ni64, with its lowest 32 atoms held, in a cell of 0.85 nm² by 25 Å, with a dipole correction. Its k-mesh is 2×2 shifted for structures and 3×3 shifted for energies, which are extrapolated from a Gaussian smearing of 0.2 eV. Each energy had a search for lower electronic states. rev-vdW-DF2's also tested for a magnet, and the other methods have spin only where it found one. Wavenumbers are with the slab held still, so by the reduced mass the stretch of a bond to one of its atoms is too low, by up to about half where that atom is much the lighter. Reactants and products are each at their lowest found, and apart, from runs that aren't among those timed here. Atoms count as bonded within 1.22 times the sum of their covalent radii plus 0.1 Å, and hollows of different stacking aren't told apart.", "search": "The learned potential PET-MAD began 18 scans and 40 guesses with the bonds half made, and refined the lowest, which it also tried at 24 other places. Another learned potential climbed from 32 copies of the lowest tops. DFT tried 3 of the lowest paths, and a lower one may exist. Moves between sites and conformers are taken to be faster than the step. One calculator jumped between all these structures, which is the likely cause of any warning on its trajectory's energy.", "known_errors": ["Against 15 barriers of small molecules on Ru, Rh, Ir and NiAl, derived from measurements (three are those of functionals that match molecular beams, one of them RPBE), the mean absolute error was 0.41 eV (46% of the mean size) in rev-vdW-DF2, 0.50 (55%) in r²SCAN+rVV10, 0.35 (39%) in optB88-vdW and 0.16 (18%) in RPBE. On average rev-vdW-DF2 put the 7 from the gas 0.56 eV (77%) too low, the 5 splittings on the surface 0.29 eV (31%) too low and the 3 recombinations 0.28 eV (22%) too high. In rev-vdW-DF2, 29 differences between them of over 0.2 eV (0.87 on average) were 58% off, and 86% had the right sign. So rev-vdW-DF2 missed our pass mark (0.2 eV and 25%, with differences under 50% off and 85% right in sign). RPBE met it. Trends between faces are barely tested. No measured case had a halogen, a precursor or a large ligand, or was on Mo or a silicide.", "A random 162 steps were searched again on PET-MAD alone, about three times as hard and from another seed. In rev-vdW-DF2 its top was over 0.1 eV lower (about 14% of a typical barrier) in 24, and that much higher in 11. Only 10 of the lower ones were converged saddles that lead to the products, and those were at most 0.5 eV lower.", "As a test of the program alone, VASP made r²SCAN+rVV10 single points on the same structures for 1099 steps of smaller fragments without spin. Its barriers differed from our DFT code's by a mean 0.004 eV (0.6% of their mean size), and by at most 0.03."], "outcome": "The top is a saddle that was converged on DFT's forces, with a negative curvature along its mode. DFT relaxations from its two sides gave the structures before and after it. Those could stop at 0.05 eV/Å, so either may be a shelf and no true minimum.", "top_above_the_reactants_eV": {"rev-vdW-DF2": 0.59, "r²SCAN+rVV10": 0.53, "optB88-vdW": 0.57, "RPBE": 0.66, "range": "0.13 eV, 22% of their mean size (0.06 eV without RPBE)"}, "reaction_energy_eV": {"rev-vdW-DF2": 0.74, "r²SCAN+rVV10": 0.64, "optB88-vdW": 0.78, "RPBE": 1.54, "range": "0.90 eV, 97% of their mean size (0.14 eV without RPBE)", "signs": "agree"}, "rates": {"about": "By transition-state theory, at kT/h over the highest in free energy of the top and the two sides, with no tunnelling, diffusion or count of equivalent paths. Where two fragments meet, a constant is per site, and is to be multiplied by both coverages. The adsorbate's atoms vibrate harmonically on a rigid slab, with imaginary modes and those under 50 cm⁻¹ raised to that, which understates the entropy of what is loosely bound.", "forward": {"rev-vdW-DF2_zero_point_change_to_the_top_eV": 0.0, "rev-vdW-DF2_prefactor_over_the_top_at_300_°C_per_s": "6.2e+11", "log10_rate_constant_per_s": {"r²SCAN+rVV10": [3.8, 4.9, 5.8], "optB88-vdW": [2.3, 3.7, 4.7], "RPBE": [-5.8, -3.0, -1.0], "range_without_RPBE": [1.5, 1.2, 1.1]}}, "backward": "In every method its free energy only falls, so it's at the theory's ceiling of kT/h, about 1e13 per s."}, "in_rev-vdW-DF2": {"apart": {"[CH3][N]1[Si]2[N]([CH3])[C]12[CH3]*": "Si to 3 Ni", "cyclo[C(CH3)(NCH3)N(CH3)Si]*": "N to 2 Ni; C to 1 Ni; Si to 4 Ni"}, "along_the_path": {"before": {"eV_against_the_top_on_the_structures_mesh": -0.57, "parting_Si6–N7_Å": 1.87, "bonded": "Si to 3 Ni"}, "top": {"eV_against_the_top_on_the_structures_mesh": 0.0, "parting_Si6–N7_Å": 2.56, "bonded": "Si to 4 Ni"}, "after": {"eV_against_the_top_on_the_structures_mesh": -0.31, "parting_Si6–N7_Å": 2.88, "bonded": "Si to 4 Ni; N to 1 Ni"}}, "at_the_top": {"bonds_to_the_slab_Å": {"Si6–Ni(s)": [2.12, 2.12, 2.46, 2.52]}, "own_bonds_Å": {"C1–N5": 1.45, "N5–Si6": 1.75, "N7–C8": 1.44, "N5–C12": 1.38, "N7–C12": 1.29, "C12–C13": 1.5}, "bader_charge_e": 0.66, "bader_charges_e": {"C1": 0.35, "N5": -1.46, "Si6": 1.36, "N7": -1.17, "C8": 0.36, "C12": 1.04, "C13": 0.02}, "work_function_eV": {"clean": 5.33, "with_it": 3.39}, "d_band_centre_of_the_bonded_atoms_when_clean_eV": -1.46, "moment_of_the_cell_μB": {"clean": 41.45, "with_it": 39.95}, "largest_move_of_a_slab_atom_Å": 0.2, "structure_Å": "C1 0.00 0.00 4.05; H2 -0.76 0.40 3.36; H3 -0.52 -0.53 4.86; H4 0.56 0.85 4.47; N5 0.86 -0.89 3.29; Si6 0.82 -1.07 1.54; N7 2.66 -2.19 2.93; C8 3.80 -3.02 3.22; H9 3.70 -3.98 2.68; H10 4.72 -2.54 2.84; H11 3.93 -3.24 4.29; C12 1.96 -1.56 3.81; C13 2.20 -1.46 5.29; H14 2.36 -0.41 5.57; H15 3.07 -2.04 5.60; H16 1.32 -1.82 5.85; Ni(s) 0.09 -2.27 -0.04; Ni(s) -0.98 -0.04 0.11; Ni(s) 2.59 -2.11 0.19; Ni(s) 1.48 0.14 -0.07"}}, "notes": ["Past the top further bonds part, to give SiN(C(CH3)(NCH3))(CH3)*, so the path doesn't end at the equation's products, and any backward rate follows only from detailed balance.", "In rev-vdW-DF2, r²SCAN+rVV10, optB88-vdW, RPBE the top lies below the reactants or the products, so the barrier is only the rise to the higher of those."], "run_times": ["a search for a fragment's poses with the learned potential PET-MAD (80 atoms): 943 s on 16 vCPUs (AMD EPYC).", "a search for a step's saddles with the learned potential PET-MAD (80 atoms): 1,993 s on 16 vCPUs (AMD EPYC).", "rev-vdW-DF2 search for a saddle and its ends in our DFT code, with the learned potential PET-MAD choosing the steps (80 atoms): 1,350 s on 16 vCPUs (AMD EPYC).", "rev-vdW-DF2 relaxation of a slab in our DFT code (64 atoms): 78 s on 16 vCPUs (AMD EPYC).", "rev-vdW-DF2 single point on a slab in our DFT code, with a search for lower electronic states, 3 runs (64 to 80 atoms): 123 to 270 s each on 16 vCPUs (AMD EPYC).", "r²SCAN+rVV10 single point on a slab in our DFT code, with a search for lower electronic states, 2 runs (64 to 80 atoms): 859 to 1,143 s each on 16 vCPUs (AMD EPYC, Intel Xeon).", "optB88-vdW single point on a slab in our DFT code, with a search for lower electronic states, 2 runs (64 to 80 atoms): 268 to 463 s each on 16 vCPUs (AMD EPYC, Intel Xeon).", "RPBE single point on a slab in our DFT code, with a search for lower electronic states, 2 runs (64 to 80 atoms): 187 to 293 s each on 16 vCPUs (Intel Xeon).", "searches for saddles and their ends with a learned potential, and not DFT (80 atoms): 23 s on one shared H100.", "rev-vdW-DF2 force constants of an adsorbate by finite differences in our DFT code, 3 runs (80 atoms): 794 to 1,286 s each on 16 vCPUs (AMD EPYC, Intel Xeon)."]}